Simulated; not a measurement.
{"formula": "WSe2", "space_group": "P6_3mc", "property": "surface energy and band edges", "of": {"face": "(0 0 0 1)", "terminations": ["Se, with W at 1.67 Å, Se at 3.33 Å and Se at 6.67 Å beneath it as cut", "Se, with W at 1.66 Å, Se at 3.33 Å and Se at 6.67 Å beneath it as cut"]}, "method": {"name": "r²SCAN+rVV10 on a slab, with HSE06 for the band edges that are marked so", "program": "dft", "known_error": "In our tests on ten faces, ionisation energies were on average 0.4 eV off in HSE06 and 0.8 in r²SCAN, and up to 1.1 and 1.7 too low (MgO), and seven faces' affinities 0.3 and 0.4 eV off on average, and up to 0.9 and 1.2; the surface energy is untested."}, "notes": ["Layers, chains or molecules can stay where they began, with forces under the limit, so the outer atoms' moves are unsure.", "The cut breaks no bond between nearest neighbours.", "The slab's two sides differ, so its energy and stress are their means, and any pair of numbers is in the order of the terminations.", "The slab is bare and stoichiometric. A learned potential (PET-OMat) chose its cut, and r²SCAN+rVV10 relaxed it from the crystal's own positions, with its middle held. A reconstruction may have been missed.", "The values leave out spin–orbit coupling.", "The remaining notes are on the crystal's structure and ground state.", "The gap in r²SCAN+rVV10 is typically 20 to 30% too narrow, by our tests."], "values": {"mean_surface_energy_J_per_m2": 0.19, "cleavage_energy_meV_per_A2": 24.1, "ionisation_energy_eV": [5.12, 4.96], "electron_affinity_eV": [3.93, 3.77], "ionisation_energy_hse06_eV": [5.26, 5.11], "electron_affinity_hse06_eV": [3.69, 3.54], "mean_tensile_surface_stress_averaged_over_directions_N_per_m": 0.1, "outer_atoms_move_out_from_slab_middle_A": [{"Se": 0.0}, {"Se": 0.0}]}, "measured": ["Measured on WSe2 (P63/mmc): electron affinity 4 eV (n-type).", "Measured on WSe2 (P63/mmc): ionisation energy 5.3 eV ((0001) face, photoemission)."], "structure": {"cell": {"a": 3.303, "c": 26.5}, "sites": [["W", "2b", "1/3", "2/3", 0], ["W", "2b", "1/3", "2/3", 0.2517], ["Se", "2a", 0, 0, 0.0628], ["Se", "2a", 0, 0, 0.4372], ["Se", "2b", "1/3", "2/3", 0.6889], ["Se", "2b", "1/3", "2/3", 0.8145]], "relaxed_in": "r²SCAN+rVV10", "starting_structure": "a calculated one from the Open Quantum Materials Database", "slab": {"atoms": 24, "thickness_A": 53.0, "surface_cell": {"a": 3.3, "b": 3.3, "gamma": 120.0}}}, "ground_state": {"method": "r²SCAN+rVV10", "program": "dft", "energy_above_hull_meV_per_atom": 5, "magnetic_order": "none"}, "notes_on_the_results": {"notes": ["Another cut of this face gives 0.18 J/m², as the mean of its two sides.", "The remaining notes are on the crystal's structure and ground state.", "The crystal lies 5 meV per atom above another structure of this formula, a measured one (COD 9012193) in space group P6_3/mmc."]}, "run_times": {"this_property": ["The learned potential PET-OMat, first guess at the structure, which DFT may not use (12 atoms): 12 s on 4 vCPUs (AMD EPYC).", "The learned potential PET-OMat, screening and relaxations of candidate slabs, 2 runs: 2.9 min (at most 176 atoms, 1 face) and 5.9 min (at most 128 atoms, 13 faces) on 16 vCPUs (AMD EPYC).", "r²SCAN+rVV10 single point, 4 runs (24 atoms, 49 k-points, cell with vacuum): 9 to 14 s each on 16 vCPUs (AMD EPYC), summing to 47 s.", "r²SCAN+rVV10 single point, 5 runs (12 atoms): from 5 s (16 k-points, cell with vacuum) to 12 s (49 k-points, cell with vacuum) on 4 vCPUs (AMD EPYC), summing to 45 s.", "r²SCAN+rVV10 relaxation in a fixed cell, 2 runs (12 atoms, 25 k-points, cell with vacuum): 12 s (2 steps) and 15 s (3 steps) on 4 vCPUs (AMD EPYC).", "r²SCAN+rVV10 relaxation in a fixed cell, 2 runs (24 atoms, 25 k-points, cell with vacuum, 2 steps): 8 to 12 s each on 16 vCPUs (AMD EPYC).", "r²SCAN+rVV10 single point with band energies, 2 runs (24 atoms, 49 k-points, bands at 19 k-points, cell with vacuum): 20 to 23 s each on 16 vCPUs (AMD EPYC).", "r²SCAN+rVV10 single point with band energies, 2 runs (12 atoms, bands at 1 k-point): 10 s (64 k-points) and 11 s (49 k-points) on 4 vCPUs (AMD EPYC).", "HSE06 single point with band energies (12 atoms, 64 k-points, bands at 3 k-points): 47 s on 16 vCPUs (AMD EPYC).", "HSE06 single point, 2 runs (12 atoms, 16 k-points, cell with vacuum): 16 to 19 s each on 16 vCPUs (AMD EPYC).", "Together these used 3.3 vCPU-hours.", "These runs were for 2 cuts of its faces together."]}}